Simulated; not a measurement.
{"formula": "NbCoAs", "space_group": "Pnma", "property": "Bader charges", "method": {"name": "r²SCAN, with Bader's analysis of the density", "program": "our DFT code", "known_error": "In our tests on over 100 crystals, our DFT code's and VASP's mean charges of an element differed by 0.01 e in the median, and by about 0.3 e at most, in perchlorates, where our DFT code's match a calculation with all the electrons."}, "notes": ["A Bader charge is not an oxidation state: in a salt it's usually smaller, and in an alloy it also counts how the atoms share the space.", "Our own script averages the atoms' charges, and gives any maximum of the density on a bond between two like atoms of a non-metal or metalloid to those atoms.", "Electrons between the atoms, as in an electride, count as an atom's unless the density has a maximum there.", "The remaining notes are on the crystal's structure and ground state.", "r²SCAN puts the magnetic metals Cr, Fe and Co too low in energy beside many of their compounds, so one that has been made can seem unstable, most of all where that element is among its competing phases.", "r²SCAN can give a metal moments that are too large, or that the real one lacks, and can choose the wrong order."], "structure": {"cell": {"a": 6.302, "b": 3.715, "c": 7.139}, "sites": [["Nb", "4c", 0.02, 0.25, 0.1712], ["Co", "4c", 0.1462, 0.25, 0.5659], ["As", "4c", 0.28, 0.25, 0.8793]], "relaxed_in": "r²SCAN", "starting_structure": "a calculated one from the Materials Project"}, "values": {"mean_charges_e": {"Nb": 1.13, "Co": -0.15, "As": -0.98}, "mean_basin_volumes_Å3": {"Nb": 13.9, "Co": 11.5, "As": 16.4}}, "ground_state": {"method": "r²SCAN", "program": "our DFT code", "energy_above_hull_meV_per_atom": 32, "magnetic_order": "ferromagnetic"}, "run_times": {"this_property": ["Our DFT code, r²SCAN single point with Bader charges (12 atoms, 528 k-points, spin-polarised): 55 s on 16 vCPUs (AMD EPYC)."]}}